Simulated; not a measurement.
{"formula": "CdTe", "space_group": "F-43m", "property": "the optical frequencies, with the atoms that move in each", "method": {"name": "lattice dynamics at Γ, starting from the crystal as relaxed in rev-vdW-DF2", "program": "VASP 6.6.1", "run_in": "rev-vdW-DF2", "as_run": ["VASP calculated the vibrations at Γ from displacements in rev-vdW-DF2, for the relaxed crystal."], "in_general": "The harmonic frequencies at the zone centre of the primitive cell are calculated in the ground state's own method and magnetic order, for a metal or an insulator. They leave out the longitudinal shift, anharmonicity and the rest of the zone, so they can't show that a crystal is stable. Against 15 or more crystals' measurements, r²SCAN's and HSE06's highest frequency was typically 2 or 3% off, more if soft. Our DFT code gives the force constants, or VASP the forces on displaced atoms, from which our own scripts take them. The scripts impose the crystal's symmetry and the acoustic sum rule, and find the modes."}, "notes": ["VASP calculated the vibrations at Γ from displacements in rev-vdW-DF2, for the relaxed crystal."], "structure": {"cell": {"a": 6.556}, "sites": [["Cd", "4a", 0, 0, 0], ["Te", "4c", 0.25, 0.25, 0.25]], "relaxed_in": "rev-vdW-DF2", "starting_structure": "a measured one from the Crystallography Open Database"}, "values": {"lowest_optical_vibration_at_Γ_in_cm⁻¹": 136, "highest_vibration_at_Γ_without_the_longitudinal_shift_in_cm⁻¹": 136}, "notes_on_the_results": {"notes": ["Optical vibrations at Γ in cm⁻¹: 136 (×3). Its kinetic energy is 53% Cd and 47% Te. In a polar crystal these are the transverse frequencies.", "Each element's frequency in cm⁻¹, if one of its atoms moved in every primitive cell, all in step, with the other atoms held, as a root mean square over sites and directions: Cd 100 and Te 93. The root mean square of all the frequencies at Γ, with the three acoustic ones as zero, is 97 cm⁻¹."]}, "run_times": {"this_calculation": ["VASP, rev-vdW-DF2 forces in one displaced cell for Γ phonons, 2 runs (2 atoms, 8×8×8 k-mesh): 37 s to 2.5 min each on 16 vCPUs."]}}